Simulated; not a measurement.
{"title": "HCl breaking the Ge–Si dimer bond of (*Ge)(*Si)(*SiH)GeH, on Si₀.₅Ge₀.₅(100)-(2×1), with one H on each dimer atom, at site 5", "sort": "cleavage of a dimer bond", "process": "chemical etching, by neutral molecules or atoms in a vacuum, with no ions, light or solvent", "equation": "(*Ge)(*Si)(*SiH)GeH + HCl(g) → (*Ge)(*Si)GeHCl + *SiH₂", "notation": "A star marks an atom that is bound to the rest of the solid, a dot a dangling bond, and (g) one molecule or atom in the gas.", "surface": "Si₀.₅Ge₀.₅(100)-(2×1), with one H on each dimer atom.", "molecules": ["HCl, hydrogen chloride"], "series": [{"series": "A molecule breaks one of a surface atom's bonds (the proton's relay: none; the surface: Si₀.₅Ge₀.₅(100)-(2×1), with one H on each dimer atom; the site: 5; the bond: to *SiH (a dimer bond); the atom's end groups: H; the atom's bonds to the solid: 3)", "what_changes": "the etchant", "here": "HCl"}, {"series": "A molecule breaks one of a surface atom's bonds (the etchant: HCl; the proton's relay: none; the surface: Si₀.₅Ge₀.₅(100)-(2×1), with one H on each dimer atom; the site: 5; the atom's end groups: H; the atom's bonds to the solid: 3; the kind of bond: one to the solid)", "what_changes": "the bond", "here": "to *SiH (a dimer bond)"}, {"series": "A molecule breaks one of a surface atom's bonds (the etchant: HCl; the proton's relay: none; the atom's end groups: H; the atom's bonds to the solid: 3; the kind of bond: one to the solid)", "what_changes": "the surface and its site, and where an atom has unlike bonds the one that breaks", "here": "Si₀.₅Ge₀.₅(100)-(2×1), with one H on each dimer atom; site 5; (*Ge)(*Si)(*SiH)GeH; bond to *SiH (a dimer bond)"}], "method": {"slab": "The slab was cut from the bulk crystal, with 7 atomic layers and an H-capped back. The lowest 2 layers and their H are held. For this record DFT relaxed all but the 32 held atoms of the slab's 80 (Ge₂₈Si₂₈H₂₄), in a periodic cell of 11.07 by 11.07 Å at 90° (1.22 nm²) that is 25 Å high. The cell's sides and the held atoms' places were set beforehand, with our DFT code, another plane-wave PAW code.", "dft": "Plane-wave PAW DFT in VASP 6.6.1, with a cutoff of 500 eV, a 2×2 mesh of k-points shifted from Γ by 0.5 and 0.5 of a step, Gaussian smearing of 0.01 eV and a dipole correction. Each gas is one molecule in a box, at the same cutoff. The PAW datasets are VASP's Cl_h, Ge_GW, Ge_d, H_GW and Si, whose projectors are applied in real space on slabs. Of an element's two, the one with the d shell as valence is for its atoms in the bonds that the search named, those that leave, those bound to N, O or F before the step, and a gas's. Structures were converged on r²SCAN+rVV10's own forces, to 0.03 eV/Å unless a doubt says otherwise, by our optimiser, in which a learned potential only chooses the next point. Each energy is then a single point from a fresh start, with its total moment held at a whole number. Where a closed shell on a slab had orbitals that polarise easily, or a narrow gap, a start with opposed moments was tried too, and a triplet if that won, if the gap was narrow or, in r²SCAN+rVV10, if one atom had filled and empty levels close together. A molecule with a small gap was tried at other total moments. Other methods began from r²SCAN+rVV10's moments, and on a slab kept an open shell's total. The lowest state is given, and that search can miss a lower one. The values in HSE06-D3(BJ), rev-vdW-DF2 and RPBE are such single points on r²SCAN+rVV10's structures, and not those methods' own minima or saddles. RPBE has no dispersion term, so can put a state that dispersion binds, as it does a large adsorbed molecule, far too high. Short launches in RPBE start each run, seed its spins, and print the charges of r²SCAN+rVV10's orbitals, which they then hold still. Their energies and forces, of which VASP can warn, aren't used. HSE06's exact exchange is on VASP's coarser grid (PRECFOCK = Fast), which by an estimate puts about 1% of such cases off by 0.02 to 0.05 eV, or over 10% of a small value.", "search": "Paths were searched with the potential PET-MAD (PET-MAD-S 1.6, learned from r²SCAN without spin), with D3(BJ) added. From 1 choice of reacting atoms it relaxed 101 poses with the bonds half made, tried to climb from 8 of them to saddles, and drove the bonds from 26 other starts, and found 2 paths, repeats included. 2 of the lowest paths were then tried in DFT. The record gives one that runs downhill from the gas if there is one, and otherwise the lowest, preferring those without side reactions. Each saddle has a negative curvature in DFT, and was followed down on both sides. A lower path, or another reaction altogether, may exist. Any barrier between the gas and the path's start wasn't searched for in DFT. Beside those counts, a second search from 27 new starts, with another learned potential, offered DFT one further path. The lowest product was also sought by a second search, from new starts. DFT also relaxed an adsorbed form that an earlier search had met on this surface, for this step or another. That gave the adsorbed complex.", "clusters": "A value “on a cluster” is the slab's in HSE06-D3(BJ), plus the named method's less HSE06-D3(BJ)'s on H15ClGe3Si6, which is cut from each structure around the reacting atoms, with H on its 12 cut bonds. A gas is its own cluster. Those runs are PySCF's, all-electron and scalar-relativistic (X2C), with density fitting and no counterpoise correction. The functionals are in x2c-TZVPPall with added diffuse functions, and the VV10 and rVV10 terms are evaluated on densities that were converged without them. Whatever the cluster leaves out, such as most of a molecule's binding by dispersion, stays the hybrid's. As a test of the cut, the change from r²SCAN+rVV10 to HSE06-D3(BJ) in the barrier differs by 0.02 eV between cluster and slab, or 1% of that value. In six steps of deposition, ωB97M-V's values on a cluster lay a mean 0.07 eV (6%) from its values on the whole slab in our DFT code, mostly binding more, and 0.19 eV (25%) for one adsorption.", "zero_point_terms": "They are harmonic, from the vibrations of 10 atoms at and around the reacting bonds, with all the others held. DFT's are from central differences of 0.03 Å, which soften the turning of an X–H, so that a free H₂'s or HF's reads up to about 200i cm⁻¹. "}, "known_errors": ["Where 17 saddles from the same search were set against experiments, mostly for small molecules on silicon and metals, r²SCAN+rVV10's energy from the gas was off by 0.38 eV on average (70% of their mean size), and too low in 16. Against seven measured activation energies of eliminations from silanes, halodisilanes and germanes in the gas, r²SCAN+rVV10 with zero-point terms was off by 0.18 eV on average (8%), and missed our mark on the changes between like reactions (0.28 eV off, or about 100% of their mean size). On those molecules ωB97M-V (7%) and CCSD(T) (5%) met our marks. The highest step of one atom's removal didn't predict the measured activation energies of eight whole etches of Si and SiO₂, and missed our mark. Three of those, all by halogens or their atoms, had a stage for which no path to a stable product was found, and the other five were off by 0.8 eV on average (about 80%). These checks, and any counts of repeated searches, are from calculations in our DFT code, another code. The quickest 26 of 28 steps that were searched afresh in both codes had the same sort of outcome, though in one a search found only a part of the path. Their r²SCAN+rVV10 barriers and other energies differed by a mean 0.018 eV (under 2%), and by at most 0.05 eV but for two reaction energies (0.13 and 0.28 eV), whose searches probably found different products. The other 2 weren't compared.", "In a random 44 steps with a whole barrier, a harder search from another seed moved that by a mean 0.04 eV (3%), and lowered no highest saddle by over 0.05 eV, but in two it found only a barrier 0.3 or 0.5 eV (5 or 48%) higher. Of eight with a partial or stray path, it lowered one by 1.05 eV (75% of those barriers' mean). Of 11 with no barrier, it gave a saddle in one. ", "Energies are electronic ones, extrapolated to no smearing, with no zero-point, thermal or entropy terms and no spin–orbit coupling. They hold for this slab and coverage, and the slab's size wasn't varied for this case."], "doubts": ["The alloy is one random arrangement, with each layer half Ge and every dimer Si–Ge, whereas Ge gathers at a real face.", "Some of these results are doubtful; see the notes after them."], "reacting_bonds": {"mechanism_searched": "The reacting Ge atom gains Cl, and the Si atom from which it parts gains H.", "site_and_mechanism": "directly", "bonds_to_form": ["Ge54–Cl81", "Si55–H82"], "bonds_to_break": ["Cl81–H82", "Ge54–Si55"]}, "outcome": "One saddle was found on the path.", "values": [{"quantity": "barrier", "definition": "The energy of the saddle less that of the adsorbed complex. The path itself starts 0.07 eV above the latter, and no barrier between those two was calculated.", "eV": {"r²SCAN+rVV10": 1.45, "HSE06-D3(BJ)": 1.59, "rev-vdW-DF2": 1.35, "RPBE": 1.53, "ωB97M-V on a cluster": 1.7}, "agreement": "The slab's 3 methods with dispersion span 0.24 eV, or 17% of r²SCAN+rVV10's value.", "zero_point_term_to_add_eV": {"r²SCAN+rVV10": -0.06}}, {"quantity": "saddle's energy from the gas", "definition": "The energy of the saddle less that of the reactants apart. It's negative where the saddle lies below the gas's level.", "eV": {"r²SCAN+rVV10": 1.25, "HSE06-D3(BJ)": 1.34, "rev-vdW-DF2": 1.14, "RPBE": 1.66, "ωB97M-V on a cluster": 1.49}, "agreement": "The slab's 3 methods with dispersion agree on the sign, and span 0.20 eV, or 16% of r²SCAN+rVV10's value. RPBE, without dispersion, has the same sign as r²SCAN+rVV10.", "zero_point_term_to_add_eV": {"r²SCAN+rVV10": -0.04}}, {"quantity": "reverse barrier", "definition": "The energy of the saddle less that of the path's end.", "eV": {"r²SCAN+rVV10": 1.95, "HSE06-D3(BJ)": 2.03, "rev-vdW-DF2": 1.82, "RPBE": 1.9, "ωB97M-V on a cluster": 2.22}, "agreement": "The slab's 3 methods with dispersion span 0.21 eV, or 11% of r²SCAN+rVV10's value.", "zero_point_term_to_add_eV": {"r²SCAN+rVV10": -0.09}}, {"quantity": "largest rise", "definition": "Each method's own largest rise from one state to a later one, between the reactants and the products, among the states that it calculated. In r²SCAN+rVV10 it's from the adsorbed complex to the saddle.", "eV": {"r²SCAN+rVV10": 1.45, "HSE06-D3(BJ)": 1.59, "rev-vdW-DF2": 1.35, "RPBE": 1.66, "ωB97M-V on a cluster": 1.7}, "agreement": "The slab's 3 methods with dispersion span 0.24 eV, or 17% of r²SCAN+rVV10's value.", "zero_point_term_to_add_eV": {"r²SCAN+rVV10": -0.06}}, {"quantity": "adsorption energy", "definition": "The energy of the adsorbed complex less that of the reactants apart. It's negative where the gas binds, before it reacts. Only places near the reacting sites were searched.", "eV": {"r²SCAN+rVV10": -0.2, "HSE06-D3(BJ)": -0.25, "rev-vdW-DF2": -0.21, "RPBE": 0.13, "ωB97M-V on a cluster": -0.21}, "agreement": "The slab's 3 methods with dispersion agree on the sign, and span 0.05 eV, or 25% of r²SCAN+rVV10's value. RPBE, without dispersion, has the opposite sign to r²SCAN+rVV10.", "zero_point_term_to_add_eV": {"r²SCAN+rVV10": 0.03}}, {"quantity": "reaction energy", "definition": "The energy of the path's end less that of the reactants apart. It's negative where the step releases energy. The product is the minimum in which this path ends, and may not be the lowest.", "eV": {"r²SCAN+rVV10": -0.7, "HSE06-D3(BJ)": -0.69, "rev-vdW-DF2": -0.68, "RPBE": -0.24, "ωB97M-V on a cluster": -0.74}, "agreement": "The slab's 3 methods with dispersion agree on the sign, and span 0.02 eV, or 3% of r²SCAN+rVV10's value. RPBE, without dispersion, has the same sign as r²SCAN+rVV10.", "zero_point_term_to_add_eV": {"r²SCAN+rVV10": 0.06}}], "rate_constants": {"about": "log₁₀ of rates in s⁻¹ over one saddle at one site, by harmonic transition-state theory. Each takes its method's energies, and r²SCAN+rVV10's quantum vibrations of the atoms that the zero-point terms cover, with those under 50 cm⁻¹ raised to that. The spread is that of the methods with dispersion. It isn't the whole error, since tunnelling, other paths, anharmonic motion and the other atoms' entropy are left out. None is given where a barrier is too low for the theory, or from a molecule that the method binds by under 3kT. They haven't been checked against measurements, and aren't rates of growth or etching.", "tables": [{"of": "From the gas over the saddle. It's for a free site and an ideal gas at 1 Torr, and holds while adsorbed molecules mostly desorb again. None is given where they would mostly fill the site.", "rates": [{"celsius": 25, "log10_per_second": {"r²SCAN+rVV10": -17.5, "HSE06-D3(BJ)": -19.0, "rev-vdW-DF2": -15.7, "RPBE": -24.4, "ωB97M-V on a cluster": -21.5}, "spread_in_decades": 5.8}, {"celsius": 250, "log10_per_second": {"r²SCAN+rVV10": -8.6, "HSE06-D3(BJ)": -9.5, "rev-vdW-DF2": -7.6, "RPBE": -12.6, "ωB97M-V on a cluster": -10.9}, "spread_in_decades": 3.3}, {"celsius": 600, "log10_per_second": {"r²SCAN+rVV10": -3.7, "HSE06-D3(BJ)": -4.3, "rev-vdW-DF2": -3.1, "RPBE": -6.1, "ωB97M-V on a cluster": -5.1}, "spread_in_decades": 2.0}]}, {"of": "From the adsorbed complex over the saddle. The molecule can desorb instead, so this doesn't rank gases by how readily they react.", "rates": [{"celsius": 25, "log10_per_second": {"r²SCAN+rVV10": -11.6, "HSE06-D3(BJ)": -13.9, "rev-vdW-DF2": -9.9, "RPBE": null, "ωB97M-V on a cluster": -15.7}, "spread_in_decades": 5.8}, {"celsius": 250, "log10_per_second": {"r²SCAN+rVV10": -1.5, "HSE06-D3(BJ)": -2.8, "rev-vdW-DF2": -0.5, "RPBE": null, "ωB97M-V on a cluster": -3.9}, "spread_in_decades": 3.4}]}, {"of": "Backwards from the path's end over the saddle.", "rates": [{"celsius": 25, "log10_per_second": {"r²SCAN+rVV10": -19.0, "HSE06-D3(BJ)": -20.4, "rev-vdW-DF2": -16.9, "RPBE": -18.2, "ωB97M-V on a cluster": -23.6}, "spread_in_decades": 6.7}, {"celsius": 250, "log10_per_second": {"r²SCAN+rVV10": -5.3, "HSE06-D3(BJ)": -6.2, "rev-vdW-DF2": -4.1, "RPBE": -4.9, "ωB97M-V on a cluster": -8.0}, "spread_in_decades": 3.9}, {"celsius": 600, "log10_per_second": {"r²SCAN+rVV10": 2.0, "HSE06-D3(BJ)": 1.5, "rev-vdW-DF2": 2.7, "RPBE": 2.3, "ωB97M-V on a cluster": 0.4}, "spread_in_decades": 2.3}]}]}, "notes": ["A separate search over sites and conformers found no product of this equation alone that lies more than 0.05 eV below this path's."], "states": {"about": "All of these are r²SCAN+rVV10's, unless a key names another method. An atom's number is its place in the cell, and a bonded neighbour is any atom within about 1.3 times the sum of the covalent radii, which at a saddle can be a mere contact. Energies count from the surface before the step, with any arriving gas far away. An imaginary wavenumber is from DFT's curvature along a direction that the optimiser's model gave, so its size is roughly a lower limit. Stiff vibrations are the harmonic ones above 1300 cm⁻¹, of the atoms around the reacting bonds alone. A slab's gap and edges are those of the whole thin slab at its k-points, surface states and underside included, so they aren't the material's own. Those points omit Γ, so they can overstate even the slab's gap, and serve only to compare states. Where a molecule has no bound empty level, its LUMO is a state of its box. The dipole is the whole cell's, and is positive where its positive end is on top. Bader's charges are left out where their basins were doubtful, and on a slab with covalent bonds between like atoms, where their signs can mislead. Hirshfeld's are on another scale, and are usually several times smaller. ", "in_order": [{"state": "the surface before the step", "is": "a minimum", "lengths_Å": {"Ge54–Si55": 2.46}, "stiff_vibrations_per_cm": [2058, 2155], "bonded_neighbours_Å": {"Ge54": "H78 1.54, Si43 2.40, Si55 2.46, Ge46 2.44", "Si55": "H79 1.49, Si47 2.35, Si48 2.36, Ge54 2.46"}, "hirshfeld_charges_e": {"Ge54": 0.06, "Si55": 0.07}, "gap_eV": {"r²SCAN+rVV10": 1.68, "HSE06-D3(BJ)": 2.07}, "band_edges_from_the_vacuum_eV": {"r²SCAN+rVV10": {"highest_filled": -5.06, "lowest_empty": -3.38}, "HSE06-D3(BJ)": {"highest_filled": -5.26, "lowest_empty": -3.19}}, "dipole_e_Å": 0.01}, {"state": "the arriving gas", "is": "a molecule of HCl", "lengths_Å": {"Cl81–H82": 1.28}, "stiff_vibrations_per_cm": [2979], "bonded_neighbours_Å": {"Cl81": "H82 1.28", "H82": "Cl81 1.28"}, "hirshfeld_charges_e": {"Cl81": -0.11, "H82": 0.11}, "homo_lumo_gap_eV": {"r²SCAN+rVV10": 7.79, "HSE06-D3(BJ)": 8.3}}, {"state": "the adsorbed complex", "is": "a minimum off the path, the lowest that was found with the gas whole, which may lie at another site", "energy_eV": -0.2, "lengths_Å": {"Cl81–H82": 1.29, "H82–H78": 1.86, "H82–Ge54": 2.9}, "stiff_vibrations_per_cm": [1976, 2158, 2779], "bonded_neighbours_Å": {"Ge54": "H78 1.55, Si43 2.40, Si55 2.45, Ge46 2.44", "H78": "Ge54 1.55", "Cl81": "H82 1.29", "H82": "Cl81 1.29"}, "hirshfeld_charges_e": {"Ge54": 0.06, "H78": -0.06, "Cl81": -0.06, "H82": 0.08}, "gap_eV": {"r²SCAN+rVV10": 1.68, "HSE06-D3(BJ)": 2.07}, "dipole_e_Å": -0.07}, {"state": "the path's start", "is": "a minimum", "energy_eV": -0.13, "lengths_Å": {"Ge54–Cl81": 4.27, "Si55–H82": 3.1, "Cl81–H82": 1.28, "Ge54–Si55": 2.46}}, {"state": "the saddle", "is": "a saddle", "energy_eV": 1.25, "lengths_Å": {"Ge54–Cl81": 3.2, "Si55–H82": 1.71, "Cl81–H82": 1.92, "Ge54–Si55": 3.02}, "angles_deg": {"H82–Cl81–Ge54": 30, "Si55–Ge54–Cl81": 62, "Cl81–H82–Si55": 123, "Ge54–Si55–H82": 32}, "imaginary_wavenumber_per_cm": 651, "stiff_vibrations_per_cm": [1400, 2106, 2197], "bonded_neighbours_Å": {"Ge54": "H78 1.53, H82 1.82, Si43 2.39, Ge46 2.42", "Si55": "H79 1.49, H82 1.71, Si47 2.34, Si48 2.36", "Cl81": "none", "H82": "Si55 1.71, Ge54 1.82"}, "hirshfeld_charges_e": {"Ge54": 0.16, "Si55": 0.15, "Cl81": -0.27, "H82": -0.04}, "gap_eV": {"r²SCAN+rVV10": 1.55, "HSE06-D3(BJ)": 2.0}, "dipole_e_Å": -0.49}, {"state": "the path's end", "is": "a minimum", "energy_eV": -0.7, "lengths_Å": {"Ge54–Cl81": 2.18, "Si55–H82": 1.48, "Cl81–H82": 2.7, "Ge54–Si55": 4.37}, "stiff_vibrations_per_cm": [2041, 2156, 2219], "bonded_neighbours_Å": {"Ge54": "H78 1.54, Cl81 2.18, Si43 2.39, Ge46 2.44", "Si55": "H82 1.48, H79 1.49, Si47 2.34, Si48 2.35", "Cl81": "Ge54 2.18", "H82": "Si55 1.48"}, "hirshfeld_charges_e": {"Ge54": 0.15, "Si55": 0.12, "Cl81": -0.15, "H82": -0.07}, "gap_eV": {"r²SCAN+rVV10": 1.76, "HSE06-D3(BJ)": 2.15}, "dipole_e_Å": -0.2}]}, "structures": {"about": "Positions in Å of the reacting groups and the atoms that hold them, with the vacuum along +z. The minima and saddles are r²SCAN+rVV10's. The slab is periodic in its plane, so two bonded atoms may be printed a cell apart.", "the path's start": "Si43 4.09 9.78 13.85; Ge46 1.28 6.98 13.93; Si47 -1.29 9.60 13.92; Si48 1.46 12.36 13.83; Ge54 2.27 8.87 15.12; Si55 0.51 10.59 15.06; H78 2.66 8.54 16.57; H79 0.17 11.00 16.46; Cl81 2.57 11.05 18.78; H82 2.00 10.48 17.78", "the saddle": "Si43 4.12 9.81 13.90; Ge46 1.23 6.94 13.86; Si47 -1.30 9.58 13.89; Si48 1.47 12.39 13.88; Ge54 2.46 8.61 15.13; Si55 0.33 10.74 15.12; H78 2.82 8.10 16.53; H79 -0.25 11.18 16.42; Cl81 2.65 10.95 17.30; H82 1.66 10.04 15.92", "the path's end": "Si43 4.15 9.77 13.85; Ge46 1.29 6.93 13.95; Si47 -1.33 9.65 13.93; Si48 1.42 12.39 13.84; Ge54 3.05 8.10 15.16; Si55 -0.06 11.16 15.19; H78 4.12 7.02 15.45; H79 -1.01 12.14 15.81; Cl81 2.53 8.73 17.18; H82 0.68 10.48 16.28"}, "notes_on_the_results": {"doubts": ["Another proposed path, which might be lower, came to nothing in DFT. A fragment took another site first."]}, "run_times": ["search for the step's paths with the learned potential PET-MAD and D3(BJ) (82 atoms): 4,794 s on 16 vCPUs (AMD EPYC).", "starts for a second search with the learned potential PET-MAD and D3(BJ) (82 atoms): 198 s on 8 vCPUs (AMD EPYC).", "searches for saddles and their ends with a learned potential, and not DFT (82 atoms): 76 s on one shared H100.", "single points on a second search's paths with the learned potential PET-MAD and D3(BJ) (82 atoms): 22 s on 4 vCPUs (Intel Xeon).", "search for the lowest product with the learned potential PET-MAD and D3(BJ) (82 atoms): 193 s on 16 vCPUs (AMD EPYC).", "first guesses at the step's saddles with the learned potential PET-MAD and D3(BJ) (82 atoms): 186 s on 16 vCPUs (AMD EPYC).", "relaxations with a learned potential, and not DFT (82 atoms): 37 s on one shared H100.", "checks of the proposed structures with the learned potential PET-MAD and D3(BJ) (82 atoms): 25 s on 8 vCPUs (AMD EPYC).", "single points of a molecule or a capped cluster in HSE06-D3(BJ), ωB97M-V, r²SCAN+rVV10, in a triple-zeta basis, in PySCF, 4 runs (23 to 25 atoms): 232 to 446 s each on 16 vCPUs (AMD EPYC, Intel Xeon).", "single points of a molecule or a capped cluster in HSE06-D3(BJ), ωB97M-V, r²SCAN+rVV10, in a triple-zeta basis, in PySCF (2 atoms): 6 s on 8 vCPUs (AMD EPYC)."]}